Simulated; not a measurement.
{"step": "cyclo[C(CH2CH3)(O)CHCHCHCH]* → cyclo[C(CH2CH3)(O)CHCCHCH]* + H*", "face": "Ir(211)", "about": "Part of a network of reactions for the thermal atomic layer deposition of Ir on itself. The slab was cut from the crystal at rev-vdW-DF2's lattice (a = 3.859 Å), and is 8.5 Å thick, with its lowest 50% of atoms held. It has (111) terraces three atoms wide, between (100) steps. In rev-vdW-DF2's tests of this slab with Cl, CO and an adatom, a finer k-mesh than the energies' moved an energy of adsorption by up to 0.008 eV (0.4%), a wider cell (where the site was the same) by 0.009 eV (0.5%), and more held layers by 0.02 eV (1.2%), where the percentages are of those energies' mean size.", "method": "Plane-wave PAW DFT in our DFT code. rev-vdW-DF2 made the structures and vibrations, from starts that learned potentials proposed, and r²SCAN+rVV10, optB88-vdW and RPBE are single points on those structures. optB88-vdW is close kin to rev-vdW-DF2, so their agreement shows little, and RPBE has no dispersion, so it binds large fragments too weakly. A star marks what is adsorbed. Each fragment is alone in its cell on a clean face, where a film that grows is crowded and rough. Energies are electronic, with no zero-point energy unless they say so. The slab is Ir72, with its lowest 36 atoms held, in a cell of 1.09 nm² by 27.5 Å, with a dipole correction. Its k-mesh is 2×2 shifted for structures and 3×3 shifted for energies, which are extrapolated from a Gaussian smearing of 0.2 eV. Each energy had a search for lower electronic states. rev-vdW-DF2's also tested for a magnet, and the other methods have spin only where it found one. Wavenumbers are with the slab held still, so by the reduced mass the stretch of a bond to one of its atoms is too low, by up to about half where that atom is much the lighter. Reactants and products are each at their lowest found, and apart, from runs that aren't among those timed here. Atoms count as bonded within 1.22 times the sum of their covalent radii plus 0.1 Å, and hollows of different stacking aren't told apart.", "search": "The learned potential PET-MAD began 18 scans and 40 guesses with the bonds half made, and refined the lowest, which it also tried at 24 other places. Another learned potential climbed from 32 copies of the lowest tops. DFT tried 2 of the lowest paths, and a lower one may exist. Moves between sites and conformers are taken to be faster than the step. One calculator jumped between all these structures, which is the likely cause of any warning on its trajectory's energy.", "known_errors": ["Against 15 barriers of small molecules on Ru, Rh, Ir and NiAl, derived from measurements (three are those of functionals that match molecular beams, one of them RPBE), the mean absolute error was 0.41 eV (46% of the mean size) in rev-vdW-DF2, 0.50 (55%) in r²SCAN+rVV10, 0.35 (39%) in optB88-vdW and 0.16 (18%) in RPBE. On average rev-vdW-DF2 put the 7 from the gas 0.56 eV (77%) too low, the 5 splittings on the surface 0.29 eV (31%) too low and the 3 recombinations 0.28 eV (22%) too high. In rev-vdW-DF2, 29 differences between them of over 0.2 eV (0.87 on average) were 58% off, and 86% had the right sign. So rev-vdW-DF2 missed our pass mark (0.2 eV and 25%, with differences under 50% off and 85% right in sign). RPBE met it. Trends between faces are barely tested. No measured case had a halogen, a precursor or a large ligand, or was on Mo or a silicide.", "A random 162 steps were searched again on PET-MAD alone, about three times as hard and from another seed. In rev-vdW-DF2 its top was over 0.1 eV lower (about 14% of a typical barrier) in 24, and that much higher in 11. Only 10 of the lower ones were converged saddles that lead to the products, and those were at most 0.5 eV lower.", "As a test of the program alone, VASP made r²SCAN+rVV10 single points on the same structures for 1099 steps of smaller fragments without spin. Its barriers differed from our DFT code's by a mean 0.004 eV (0.6% of their mean size), and by at most 0.03."], "outcome": "The top is a saddle that was converged on DFT's forces, with a negative curvature along its mode. DFT relaxations from its two sides gave the structures before and after it. Those could stop at 0.05 eV/Å, so either may be a shelf and no true minimum.", "top_above_the_reactants_eV": {"rev-vdW-DF2": 0.98, "r²SCAN+rVV10": 1.03, "optB88-vdW": 1.07, "RPBE": 1.07, "range": "0.09 eV, 9% of their mean size (0.09 eV without RPBE)"}, "reaction_energy_eV": {"rev-vdW-DF2": 0.4, "r²SCAN+rVV10": 0.4, "optB88-vdW": 0.48, "RPBE": 0.49, "range": "0.09 eV, 20% of their mean size (0.08 eV without RPBE)", "signs": "agree"}, "rates": {"about": "By transition-state theory, at kT/h over the highest in free energy of the top and the two sides, with no tunnelling, diffusion or count of equivalent paths. Where two fragments meet, a constant is per site, and is to be multiplied by both coverages. The adsorbate's atoms vibrate harmonically on a rigid slab, with imaginary modes and those under 50 cm⁻¹ raised to that, which understates the entropy of what is loosely bound.", "°C": [200, 300, 400], "forward": {"rev-vdW-DF2_zero_point_change_to_the_top_eV": -0.19, "rev-vdW-DF2_prefactor_over_the_top_at_300_°C_per_s": "5.8e+12", "log10_rate_constant_per_s": {"rev-vdW-DF2": [4.3, 5.8, 6.9], "r²SCAN+rVV10": [3.7, 5.4, 6.5], "optB88-vdW": [3.3, 5.0, 6.2], "RPBE": [3.3, 5.0, 6.2], "range": [1.0, 0.8, 0.7], "range_without_RPBE": [1.0, 0.8, 0.7]}}, "backward": {"rev-vdW-DF2_zero_point_change_to_the_top_eV": -0.02, "rev-vdW-DF2_prefactor_over_the_top_at_300_°C_per_s": "9.2e+12", "log10_rate_constant_per_s": {"rev-vdW-DF2": [6.9, 8.0, 8.8], "r²SCAN+rVV10": [6.4, 7.6, 8.4], "optB88-vdW": [6.9, 8.0, 8.7], "RPBE": [6.9, 8.0, 8.8], "range": [0.5, 0.4, 0.4], "range_without_RPBE": [0.5, 0.4, 0.4]}}}, "in_rev-vdW-DF2": {"apart": {"cyclo[C(CH2CH3)(O)CHCHCHCH]*": "O to 1 Ir; C to 1 Ir (×4)", "cyclo[C(CH2CH3)(O)CHCCHCH]*": "O to 1 Ir; C to 1 Ir (×3); C to 2 Ir", "H*": "H to 2 Ir"}, "along_the_path": {"before": {"eV_against_the_top_on_the_structures_mesh": -0.59, "parting_C12–H13_Å": 1.1, "bonded": "O to 1 Ir; C to 1 Ir (×4)"}, "top": {"eV_against_the_top_on_the_structures_mesh": 0.0, "parting_C12–H13_Å": 1.59, "bonded": "O to 1 Ir; C to 1 Ir (×3); C to 2 Ir; H to 1 Ir"}, "after": {"eV_against_the_top_on_the_structures_mesh": -0.59, "parting_C12–H13_Å": 3.1, "bonded": "O to 1 Ir; C to 1 Ir (×3); C to 2 Ir; H to 2 Ir"}}, "at_the_top": {"bonds_to_the_slab_Å": {"O9–Ir(s)": [1.96], "C10–Ir(s)": [2.11], "C12–Ir(s)": [2.14, 2.15], "H13–Ir(s)": [1.67], "C14–Ir(s)": [2.11], "C16–Ir(s)": [2.18]}, "own_bonds_Å": {"C1–C5": 1.53, "C5–C8": 1.54, "C8–O9": 1.43, "C8–C10": 1.54, "C10–C12": 1.44, "C12–C14": 1.5, "C8–C16": 1.57, "C14–C16": 1.52}, "bader_charge_e": -0.67, "bader_charges_e": {"C1": 0.03, "C5": 0.05, "C8": 0.51, "O9": -0.9, "C10": -0.1, "C12": -0.21, "C14": -0.09, "C16": -0.11}, "work_function_eV": {"clean": 5.53, "with_it": 4.88}, "d_band_centre_of_the_bonded_atoms_when_clean_eV": -2.05, "largest_move_of_a_slab_atom_Å": 0.2, "wavenumbers_cm-1": "889i 79 88 142 169 201 229 267 290 380 398 451 483 510 535 591 622 657 710 764 773 826 874 885 920 926 947 966 999 1050 1081 1108 1129 1165 1222 1247 1269 1306 1363 1419 1446 1454 1870 2926 2951 2961 2984 3004 3012 3028 3064", "structure_Å": "C1 0.00 0.00 4.15; H2 -0.16 -0.15 5.22; H3 -0.54 -0.80 3.62; H4 -0.46 0.95 3.86; C5 1.49 0.00 3.82; H6 1.96 -0.95 4.13; H7 2.00 0.80 4.39; C8 1.81 0.22 2.33; O9 1.19 1.46 1.96; C10 3.33 0.30 2.07; H11 3.95 1.01 2.62; C12 3.79 -0.95 1.50; H13 5.27 -1.42 1.85; C14 2.62 -1.89 1.34; H15 2.65 -2.85 1.86; C16 1.38 -1.01 1.46; H17 0.49 -1.54 1.83; Ir(s) 1.22 2.08 0.11; Ir(s) 3.43 0.50 -0.03; Ir(s) 5.41 -1.44 0.18; Ir(s) 2.98 -2.22 -0.72; Ir(s) 0.91 -0.49 -0.60"}}, "run_times": ["a search for a fragment's poses with the learned potential PET-MAD (89 atoms): 672 s on 16 vCPUs (AMD EPYC).", "a search for a step's saddles with the learned potential PET-MAD (89 atoms): 960 s on 16 vCPUs (AMD EPYC).", "rev-vdW-DF2 search for a saddle and its ends in our DFT code, with the learned potential PET-MAD choosing the steps (89 atoms): 1,179 s on 16 vCPUs (Intel Xeon).", "rev-vdW-DF2 relaxation of a slab in our DFT code (72 atoms): 37 s on 16 vCPUs (AMD EPYC).", "rev-vdW-DF2 single point on a slab in our DFT code, with a search for lower electronic states, 3 runs (72 to 89 atoms): 43 to 546 s each on 16 vCPUs (AMD EPYC).", "r²SCAN+rVV10 single point on a slab in our DFT code, with a search for lower electronic states, 2 runs (72 to 89 atoms): 203 to 302 s each on 16 vCPUs (AMD EPYC).", "optB88-vdW single point on a slab in our DFT code, with a search for lower electronic states, 2 runs (72 to 89 atoms): 76 to 100 s each on 16 vCPUs (AMD EPYC, Intel Xeon).", "RPBE single point on a slab in our DFT code, with a search for lower electronic states, 2 runs (72 to 89 atoms): 53 to 60 s each on 16 vCPUs (AMD EPYC).", "searches for saddles and their ends with a learned potential, and not DFT (89 atoms): 25 s on one shared H100.", "rev-vdW-DF2 force constants of an adsorbate by finite differences in our DFT code, 3 runs (89 atoms): 521 to 774 s each on 16 vCPUs (AMD EPYC)."]}